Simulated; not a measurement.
{"formula": "SrWON2", "space_group": "Pca2_1", "property": "large polarons", "method": {"name": "r²SCAN, by Fröhlich's model and Feynman's solution of it, from the band masses, the Born charges and the vibrations at Γ", "program": "dft", "known_error": "In our tests on six simple semiconductors and halides, the electrons' coupling lay within 20% of the value that follows from measurements in five (listed by Devreese, arXiv:cond-mat/0004497) and was half of it in CuCl (whose measured phonon we took from memory), and holes, edges of d or f bands and compounds of Pb, Bi or Po weren't tested."}, "notes": ["Spin–orbit coupling is left out. Where an edge is made of the levels of W, other than s levels, it can change that carrier's mass severalfold, and the other values change with the mass.", "Masses are in electron masses, at the polar phonons' energy from each band edge, and α is the Fröhlich coupling. The model leaves out short-range forces, which can trap a carrier whatever its α.", "The remaining notes are on the crystal's structure and ground state.", "The gap in r²SCAN is typically 20 to 30% too narrow, by our tests."], "caution": "Some of these results are doubtful; see the notes after them.", "values": {"electron_frohlich_coupling": 1.65, "electron_polaron_binding_meV": 106, "electron_polaron_mass_m_e": 1.3, "hole_frohlich_coupling": null, "hole_polaron_binding_meV": null, "hole_polaron_mass_m_e": null, "mean_longitudinal_polar_phonon_meV": 64}, "structure": {"cell": {"a": 5.558, "b": 5.577, "c": 8.393}, "sites": [["Sr", "4a", 0.2424, 0.2456, 0], ["W", "4a", 0.2363, 0.7381, 0.2396], ["O", "4a", 0.0441, 0.032, 0.2762], ["N", "4a", 0.0088, 0.4811, 0.7685], ["N", "4a", 0.2477, 0.7599, 0.0267]], "relaxed_in": "r²SCAN", "starting_structure": "a calculated one from the Open Quantum Materials Database"}, "ground_state": {"method": "r²SCAN", "program": "dft", "energy_above_hull_meV_per_atom": 6, "magnetic_order": "none"}, "notes_on_the_results": {"notes": ["ε∞ is 7.63 and ε₀ is 38.2, and 1/ε∞ − 1/ε₀, as a mean over directions, is 0.105. The longitudinal polar modes that screen most lie between 23 and 115 meV. One mean stands for them only roughly.", "Electrons, at Γ: the conductivity mass is 0.84, and α uses ⟨√m⟩² = 1.0. Summed over the polar modes, α is 1.65, and with a mean phonon of 63 meV the length √(ħ/2mω) is 7.7 Å. The polaron is bound by 106 meV, and its mass is 1.3. With the band's anisotropy, the coupling adds to the polaron's mass, to first order, as α = 2.27 would in a round band. By direction and band, the masses run from about 0.46 to 6.0 or more, so one mass stands for them only roughly.", "Holes, at Γ: the conductivity mass is 1.8, and α uses ⟨√m⟩² = 2.6. Summed over the polar modes, α is 2.51, and with a mean phonon of 65 meV the length √(ħ/2mω) is 4.8 Å. The polaron is bound by 169 meV, and its mass is 4.8. With the band's anisotropy, the coupling adds to the polaron's mass, to first order, as α = 4.51 would in a round band. By direction and band, the masses run from about 0.84 to 32 or more, so one mass stands for them only roughly. So heavy a carrier, with so short a length, may really be a small polaron, which this model doesn't describe. The conductivity mass and the polaron's mass are unsure, since they depend on how the band is interpolated and averaged between the calculated directions. The band is no ellipsoid, and by a rough estimate its warping could change the polaron's mass by over a fifth. None of these numbers for the holes counts as a value, since in some directions their band turns back short of the energy at which its mass is fitted, so that the fitted masses jump from one direction to the next, and since in r²SCAN another valley, or a flat stretch of the band, lies within 0.05 eV of their edge, and the model leaves that out. By another interpolation of the bands, summed over the whole zone with any other valleys, the conductivity mass is about 1.6 instead.", "Each band within 0.12 eV of an edge is calculated out to 0.4 Å⁻¹ from it, and interpolated smoothly between the calculated directions. The conductivity mass is from the carriers' mean squared speed in those bands, by Boltzmann's weights. Their kT is set to two fifths of the phonons' energy, so that a parabolic band's current would be carried at that energy.", "For the coupling and the range of masses, a band is taken as a parabola in each direction, which understates α and the polaron's mass where it flattens further out. Where it doesn't reach the phonons' energy, the parabola is fitted where it comes nearest to that, and is rough. In the coupling, a split-off band counts by its Boltzmann factor at 300 K, or is left out if it's over 0.04 eV away and flat in some direction. A polaron's mass is the conductivity mass times the factor that Feynman's whole solution gives for the ellipsoid that best fits its band.", "With so narrow a calculated gap, ε∞ and a light band's mass can be far off, and the polarons' values with them.", "The remaining notes are on the crystal's structure and ground state.", "The crystal lies 6 meV per atom above another structure of this formula, one from OQMD in space group P1."]}, "run_times": {"this_property": ["r²SCAN DFPT Γ-point phonons, permittivity and Born charges with their ground state (20 atoms, 90 k-points, further k-points of its own for the field's response): 2.6 min on 16 vCPUs (Intel Xeon).", "r²SCAN single point with band energies (20 atoms, 36 k-points, bands at 56 k-points): 13 s on 16 vCPUs (Intel Xeon).", "r²SCAN single point with band energies, 2 runs (20 atoms, 36 k-points): 11 s (bands at 11 k-points) and 14 s (bands at 16 k-points) on 4 vCPUs (AMD EPYC).", "Together these used 47 vCPU-minutes."]}}